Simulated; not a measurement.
{"formula": "Sc6Ni5Al", "space_group": "Cmmm", "property": "plasma frequency and Fermi velocity", "method": {"name": "r²SCAN", "program": "The DFT code and BoltzTraP2 26.3.1", "known_error": "In our tests on 28 metals, its plasma frequencies missed the measured ones by 13% in the median and were mostly too high, most of all in the magnets Fe and FeSn, at 1.7 and 2.6 times the measured."}, "notes": ["BoltzTraP2 interpolated the bands from 3381 irreducible k-points. The sums over the Fermi surface are at 300 K, without spin–orbit coupling. The plasma frequency is Drude's, unscreened. All electrons are taken to have one mean free path λ, which isn't calculated. Correlations that make electrons heavier are left out."], "structure": {"cell": {"a": 4.497, "b": 13.568, "c": 6.391}, "sites": [["Sc", "4k", 0, 0, 0.2355], ["Sc", "8n", 0, 0.3279, 0.2469], ["Ni", "2b", 0.5, 0, 0], ["Ni", "4i", 0, 0.1685, 0], ["Ni", "4j", 0, 0.1503, 0.5], ["Al", "2c", 0.5, 0, 0.5]], "relaxed_in": "r²SCAN", "starting_structure": "a calculated one from the Alexandria database"}, "values": {"plasma_frequency_eV": 4.6, "rms_fermi_velocity_1e5_m_per_s": 4.34, "resistivity_times_mean_free_path_1e-16_ohm_m2": 10.5, "lowest_plasma_frequency_eV": 4.32, "highest_plasma_frequency_eV": 4.76, "resistivity_times_mean_free_path_along_best_axis_1e-16_ohm_m2": 9.68, "resistivity_times_mean_free_path_along_worst_axis_1e-16_ohm_m2": 11.9}, "ground_state": {"method": "r²SCAN", "program": "dft", "energy_above_hull_meV_per_atom": 39, "magnetic_order": "none"}, "notes_on_the_results": {"notes": ["The plasma frequency is 4.76 eV along a, 4.71 along c and 4.32 along b, with a root mean square of 4.60. On their own k-mesh, these sums have 0.70 states per eV and atom at the Fermi level.", "The resistivity times λ is 9.68 × 10⁻¹⁶ Ω m² along a, 10.3 along c and 11.9 along b, with a harmonic mean of 10.5."]}, "run_times": {"this_property": ["r²SCAN single point with band energies, 13 runs (12 atoms, 216 k-points): from 10 s (bands at 83 k-points) to 29 s (bands at 845 k-points) on 16 vCPUs (AMD EPYC), summing to 4.5 min.", "BoltzTraP2, band interpolation and Boltzmann transport, 4 runs (12 atoms, 8 bands): from 3 s (83 irreducible k-points) to 9 s (1,222 irreducible k-points) on 4 vCPUs (Intel Xeon), summing to 20 s.", "BoltzTraP2, band interpolation and Boltzmann transport (12 atoms, 8 bands, 3,381 irreducible k-points): 34 s on 32 vCPUs (AMD EPYC).", "Together these used 91 vCPU-minutes."]}}